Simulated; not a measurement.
{"formula": "C10H8N2O7P2Sn3", "space_group": "P-1", "property": "refractive index and optical absorption", "method": {"name": "r²SCAN+rVV10 by independent particles, moved to HSE06's gap, without excitons, local fields, phonons or spin–orbit coupling", "program": "dft", "known_error": "In our tests on 54 crystals with direct gaps over 1.2 eV, it missed the refractive index measured below the gap by 3% on average, while Abbe numbers were about a quarter too high, and absorption near the edge was often only half the measured."}, "notes": ["Local fields, which are strong in a molecule or a molecular ion, would lower the index most along its bonds, and can halve the birefringence, though they hardly changed a carbonate's.", "The onsets share the error of HSE06's gap. In our tests on 150 semiconductors to which it gave 1 to 4 eV, HSE06 missed the measured gap by 0.3 eV on average, and was up to about 1 eV too narrow in ionic ones.", "The remaining notes are on the crystal's structure and ground state.", "The gap in r²SCAN+rVV10 is typically 20 to 30% too narrow, by our tests."], "values": {"refractive_index_at_long_wavelengths": 1.91, "electronic_permittivity": 3.66, "refractive_index_at_589_nm": 1.99, "refractive_index_at_589_nm_by_polarisation": {"at 23° from a": 1.93, "at 46° from b": 2.0, "at 33° from c": 2.05}, "birefringence_at_long_wavelengths": 0.096, "birefringence_at_589_nm": 0.117, "abbe_number": 13, "onset_of_direct_absorption_at_1_per_μm_eV": 2.86, "onset_above_band_gap_eV": 0.17, "onset_of_direct_absorption_at_10_per_μm_eV": 3.63, "direct_absorption_at_589_nm_per_μm": 0, "efficiency_of_an_ideal_solar_cell_0.5_μm_thick_by_direct_absorption_percent": 5.3}, "structure": {"cell": {"a": 6.977, "b": 9.885, "c": 12.613, "alpha": 104.8, "beta": 90.34, "gamma": 110.47}, "sites": [["N", "2i", 0.0273, 0.2929, 0.3637], ["N", "2i", 0.2233, 0.2874, 0.9054], ["H", "2i", 0.0587, 0.3964, 0.6466], ["H", "2i", 0.1318, 0.2989, 0.0616], ["H", "2i", 0.2036, 0.5738, 0.1115], ["H", "2i", 0.2373, 0.6715, 0.6691], ["H", "2i", 0.3056, 0.2761, 0.3979], ["H", "2i", 0.3249, 0.2977, 0.7532], ["H", "2i", 0.402, 0.5719, 0.7896], ["H", "2i", 0.5102, 0.5469, 0.4154], ["Sn", "2i", 0.1427, 0.9768, 0.6109], ["Sn", "2i", 0.1482, 0.0121, 0.8904], ["Sn", "2i", 0.3984, 0.0149, 0.2445], ["C", "2i", 0.028, 0.5345, 0.3629], ["C", "2i", 0.0718, 0.6178, 0.6493], ["C", "2i", 0.1912, 0.3633, 1.0032], ["C", "2i", 0.2315, 0.3524, 0.3866], ["C", "2i", 0.2313, 0.5163, 0.031], ["C", "2i", 0.2412, 0.5974, 0.3879], ["C", "2i", 0.2961, 0.3622, 0.8308], ["C", "2i", 0.3076, 0.5952, 0.954], ["C", "2i", 0.3444, 0.5027, 0.3975], ["C", "2i", 0.3395, 0.5151, 0.8517], ["P", "2i", 0.3645, 0.7953, 0.9855], ["P", "2i", 0.3777, 0.7979, 0.4175], ["O", "2i", 0.2506, 0.8183, 0.8925], ["O", "2i", 0.2828, 0.8484, 0.3328], ["O", "2i", 0.2886, 0.8368, 0.0983], ["O", "2i", 0.3234, 0.0212, 0.7571], ["O", "2i", 0.334, 0.8622, 0.5355], ["O", "2i", 0.4022, 0.1285, 0.014], ["O", "2i", 0.3951, 0.1778, 0.5856]], "relaxed_in": "r²SCAN+rVV10", "starting_structure": "a measured one from the Crystallography Open Database"}, "ground_state": {"method": "r²SCAN+rVV10", "program": "dft", "energy_above_hull_meV_per_atom": 174, "magnetic_order": "none"}, "notes_on_the_results": {"notes": ["Every transition is moved up by 0.69 eV, which makes the least direct gap 2.86 eV, as in HSE06. The band gap in HSE06 is 2.69 eV, and without phonons nothing is absorbed between the two.", "The transition across r²SCAN+rVV10's least direct gap, at Γ, is weak: its Kane energy 2|p|²/m is 0.06 eV, as a mean over polarisations. The first transition at that point whose mean Kane energy is 1 eV or more lies 1.41 eV higher.", "Some polarisation reaches 1 per μm at 2.86 eV, and at 3.10 eV all of them do, a spread of 0.24 eV. The first polarisation lies at 32° from c and the last at 34° from a, 79° apart.", "Up to 10 eV, the mean ε₂, smoothed by 0.1 eV, has peaks of 0.63 at 3.2 eV, 1.3 at 4.1 eV, 4.5 at 5.4 eV and 4.8 at 6.2 eV.", "Sunlight (AM1.5G) offers 4.1 mA/cm² above the band gap of 2.69 eV, of which a film 500 nm thick on a mirror, with no reflection at its front, absorbs 2.4 by direct transitions. With only the radiative loss of a perfect absorber with that gap, a film's efficiency would be 5.3%."]}, "run_times": {"this_property": ["HSE06 single point with band energies (64 atoms, 12 k-points, bands at 6 k-points): 36 s on 32 vCPUs (AMD EPYC).", "r²SCAN+rVV10 single point with independent-particle optics (64 atoms, 24 k-points, 12-point k-mesh for the optics, 327 bands, k·p interpolation between the k-points): 85 s on 16 vCPUs (AMD EPYC).", "r²SCAN+rVV10 single point with independent-particle optics (64 atoms, 24 k-points, 1 k-point for the optics, 87 empty bands): 57 s on 16 vCPUs (Intel Xeon).", "Together these used 57 vCPU-minutes."]}}